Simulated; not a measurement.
{"formula": "La2GeWO8", "space_group": "I-4", "property": "large polarons", "method": {"name": "r²SCAN, by Fröhlich's model and Feynman's solution of it, from the band masses, the Born charges and the vibrations at Γ", "program": "dft", "known_error": "In our tests on six simple semiconductors and halides, the electrons' coupling lay within 20% of the value that follows from measurements in five (listed by Devreese, arXiv:cond-mat/0004497) and was half of it in CuCl (whose measured phonon we took from memory), and holes, edges of d or f bands and compounds of Pb, Bi or Po weren't tested."}, "notes": ["Spin–orbit coupling is left out. Where an edge is made of the levels of W, other than s levels, it can change that carrier's mass severalfold, and the other values change with the mass.", "Masses are in electron masses, at the polar phonons' energy from each band edge, and α is the Fröhlich coupling. The model leaves out short-range forces, which can trap a carrier whatever its α.", "Here k is in the reciprocal vectors of the cell that is given.", "The remaining notes are on the crystal's structure and ground state.", "In a wide-gap oxide of Ti, V, Nb, Ta, Mo or W, the gap in r²SCAN is typically 0 to 15% below the measured edge of absorption, by our tests."], "caution": "Some of these results are doubtful; see the notes after them.", "values": {"electron_frohlich_coupling": 5.81, "electron_polaron_binding_meV": null, "electron_polaron_mass_m_e": null, "hole_frohlich_coupling": 6.84, "hole_polaron_binding_meV": null, "hole_polaron_mass_m_e": null, "mean_longitudinal_polar_phonon_meV": 53}, "structure": {"cell": {"a": 5.301, "c": 11.676}, "sites": [["La", "2a", 0, 0, 0], ["La", "2c", 0, 0.5, 0.25], ["Ge", "2b", 0, 0, 0.5], ["W", "2d", 0, 0.5, 0.75], ["O", "8g", 0.1419, 0.2506, 0.8301], ["O", "8g", 0.153, 0.7652, 0.4156]], "relaxed_in": "r²SCAN", "starting_structure": "a guess, made by putting other elements into another crystal's structure, and relaxing or resizing it with learned potentials"}, "ground_state": {"method": "r²SCAN", "program": "dft", "energy_above_hull_meV_per_atom": 0, "magnetic_order": "none"}, "notes_on_the_results": {"notes": ["ε∞ is 4.14 and ε₀ is 16.8, and 1/ε∞ − 1/ε₀, as a mean over directions, is 0.182. The longitudinal polar modes that screen most lie between 24 and 108 meV. One mean stands for them only roughly.", "Electrons, at the zone-boundary point k = (0.5, 0.5, 0): the conductivity mass is 2.9, and α uses ⟨√m⟩² = 3.6. Summed over the polar modes, α is 5.81, and with a mean phonon of 53 meV the length √(ħ/2mω) is 4.5 Å. The polaron is bound by 342 meV, and its mass is 40. With the band's anisotropy, the coupling adds to the polaron's mass, to first order, as α = 7.86 would in a round band. By direction and band, the masses run from about 1.5 to 35 or more, so one mass stands for them only roughly. The polaron's binding and mass count as no value, since so strongly coupled a carrier may well trap itself and hop, which a large polaron's model doesn't describe.", "Holes, at the zone-boundary point k = (0.5, 0, 0.5): the conductivity mass is 4.7, and α uses ⟨√m⟩² = 5.0. Summed over the polar modes, α is 6.84, and with a mean phonon of 53 meV the length √(ħ/2mω) is 3.8 Å. The polaron is bound by 420 meV, and its mass is 140. With the band's anisotropy, the coupling adds to the polaron's mass, to first order, as α = 9.44 would in a round band. By direction and band, the masses run from about 1.5 to 74 or more, so one mass stands for them only roughly. The polaron's binding and mass count as no value, since so strongly coupled a carrier may well trap itself and hop, which a large polaron's model doesn't describe. Many carriers would lie further from the edge than the band was followed, so the conductivity mass and the polaron's mass are rough. Another valley at Γ, 0.05 eV further from the gap, is left out.", "Each band within 0.12 eV of an edge is calculated out to 0.4 Å⁻¹ from it, and interpolated smoothly between the calculated directions. The conductivity mass is from the carriers' mean squared speed in those bands, by Boltzmann's weights. Their kT is set to two fifths of the phonons' energy, so that a parabolic band's current would be carried at that energy.", "For the coupling and the range of masses, a band is taken as a parabola in each direction, which understates α and the polaron's mass where it flattens further out. Where it doesn't reach the phonons' energy, the parabola is fitted where it comes nearest to that, and is rough. In the coupling, a split-off band counts by its Boltzmann factor at 300 K, or is left out if it's over 0.04 eV away and flat in some direction. A polaron's mass is the conductivity mass times the factor that Feynman's whole solution gives for the ellipsoid that best fits its band.", "In this method a strain lowers the structure's energy, so it is mechanically unstable, and these values are for it undistorted."]}, "run_times": {"this_property": ["r²SCAN DFPT Γ-point phonons, permittivity and Born charges with their ground state (12 atoms, 75 k-points, further k-points of its own for the field's response): 21 s on 16 vCPUs (AMD EPYC).", "r²SCAN single point with band energies, 5 runs (12 atoms, 75 k-points): from 5 s (bands at 3 k-points) to 54 s (bands at 91 k-points) on 4 vCPUs, summing to 79 s.", "r²SCAN single point with band energies (12 atoms, 75 k-points, bands at 189 k-points): 24 s on 16 vCPUs (Intel Xeon).", "Together these used 17 vCPU-minutes."]}}